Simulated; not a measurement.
{"formula": "La6Au2ON", "space_group": "P2_1/c", "property": "electric field gradients and quadrupole couplings", "method": {"name": "r²SCAN+rVV10", "program": "dft", "known_error": "These runs use's own PAW data, which differ from the ground state's."}, "notes": ["The gradients are for atoms at rest. Vzz is the tensor's principal value of largest size. A coupling is the size of eQVzz/h, for the isotope's tabulated quadrupole moment Q (Stone, IAEA, INDC(NDS)-0833, 2021). A site's number counts its element's sites in the structure's order.", "Spin–orbit coupling is left out, which can move the gradients at and beside Au. In our tests it moved some heavy elements' by next to nothing, and Bi's in Bi₂Se₃ by over half."], "caution": "Some of these results are doubtful; see the notes after them.", "values": {"sites": {"La1": {"Vzz_1e21_V_per_m2": -14.5, "asymmetry": 0.78, "isotope": "139La", "quadrupole_coupling_size_MHz": 72.2, "highest_NQR_line_MHz": 14.5}, "La2": {"Vzz_1e21_V_per_m2": -15.6, "asymmetry": 0.73, "isotope": "139La", "quadrupole_coupling_size_MHz": 77.9, "highest_NQR_line_MHz": 15.7}, "La3": {"Vzz_1e21_V_per_m2": 10.9, "asymmetry": 0.99, "isotope": "139La", "quadrupole_coupling_size_MHz": 54.3, "highest_NQR_line_MHz": 10.4}, "Au": {"Vzz_1e21_V_per_m2": 11.4, "asymmetry": 0.4, "Vzz_axis": "at 60° to its shortest bond (to La)", "isotope": "197Au", "quadrupole_coupling_size_MHz": 150, "highest_NQR_line_MHz": 77.1}, "O": {"Vzz_1e21_V_per_m2": 0.65, "asymmetry": 0.82, "isotope": "17O", "quadrupole_coupling_size_MHz": 0.399, "highest_NQR_line_MHz": 0.109}, "N": {"Vzz_1e21_V_per_m2": -0.46, "asymmetry": 0.96, "isotope": "14N", "quadrupole_coupling_size_MHz": 0.228, "highest_NQR_line_MHz": 0.226}}}, "structure": {"cell": {"a": 6.881, "b": 7.269, "c": 12.192, "beta": 124.14}, "sites": [["La", "4e", 0.1541, 0.2051, 0.4507], ["La", "4e", 0.2529, 0.7088, 0.4519], ["La", "4e", 0.3563, 0.0218, 0.2528], ["Au", "4e", 0.2103, 0.0684, 0.7489], ["O", "2a", 0, 0, 0], ["N", "2d", 0.5, 0, 0.5]], "relaxed_in": "r²SCAN+rVV10", "starting_structure": "a calculated one from the Alexandria database"}, "ground_state": {"method": "r²SCAN+rVV10", "program": "dft", "energy_above_hull_meV_per_atom": 11, "magnetic_order": "none"}, "notes_on_the_results": {"notes": ["By Löwdin's projections in the DFT code, Au's d orbitals hold 9.49 electrons, and dxy + dx²−y² − (dxz + dyz)/2 − dz² is −0.01, with z along the axis of Vzz. These counts move charge from anions to cations, so they compare only between sites with like neighbours, and to about 0.03 electron. A positive imbalance makes Vzz more positive, but uneven p orbitals, which aren't counted, often outweigh it.", "The gradient at Au is less sure than the known error says. Those of linear gold(I) were 11 to 38% too small, and those of square-planar gold(III) up to 1.9 mm/s off, most of all where the measured one is near zero.", "At La1, La2, La3, O and N, a coarser mesh of k-points may change the gradient by up to a quarter, or by 0.04 × 10²¹ V/m² where it is small.", "Where the asymmetry is near 1, Vzz's sign and axis say little."]}, "run_times": {"this_property": ["r²SCAN+rVV10 single point with electric field gradients (20 atoms, 392 k-points): 1.9 min on 16 vCPUs (Intel Xeon).", "r²SCAN+rVV10 single point with electric field gradients on a coarser k-mesh as a check (20 atoms, 200 k-points): 93 s on 4 vCPUs (Intel Xeon).", "r²SCAN+rVV10 single point (20 atoms, 200 k-points): 35 s on 16 vCPUs (AMD EPYC).", "Together these used 46 vCPU-minutes."]}}